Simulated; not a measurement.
{"molecule": "RuI(CO)", "what": "The cross section and rate for the ionisation of carbonyliodoruthenium by electrons, with its polarisability, in the gas", "formula": "CIORu", "ligands": {"CO": "carbonyl"}, "about": "Each species is calculated as one molecule in vacuum, in its lowest form found. Molecules are chosen to fill series, and some have never been made.", "series": ["The ions of MI(CO), in the gas", "The ions of Ru(CO)X, in the gas", "The ions of RuIₙ(CO), in the gas", "The ions of RuI(CO)ₙ, in the gas"], "method": {"structure": "The lowest form found of the neutral, a quartet, from starts that the learned potential OrbMol-v2 proposed. It was relaxed in ωB97X-D3(BJ), in PySCF.", "cross_section": "The binary-encounter-Bethe (BEB) model of Kim and Rudd (Phys. Rev. A 50, 3954), a formula with no fitted constant, on the binding and kinetic energies of Hartree–Fock orbitals from PySCF 2.15.1. Those are in def2-TZVP. The level with the largest share (93%) of the orbital that ωB97X-D3(BJ)'s ion lacks is moved to ωB97M-V's vertical ionisation energy, as is any that lies above that, and the others keep Hartree–Fock's energies, which are often too deep. The rates depend strongly on those levels, so they're rougher than the peak. It's the total over all the ions that a collision gives, but leaves out excitation followed by autoionisation. Orbitals of like energies are listed together. Atoms beyond Ne have that basis uncontracted, and SBKJC core potentials, after Huo and Kim (Chem. Phys. Lett. 319, 576). Ionisation from those cores is left out.", "on_G₀W₀'s_levels": "The same sum, on ωB97X-D3(BJ)'s orbitals in that basis, with their binding energies from PySCF's G₀W₀ (density-fitted, by analytic continuation), and with no level moved. Each estimates a band of the photoelectron spectrum, without spin–orbit coupling, though beyond about 20 eV a real band often breaks up into satellites. Levels that DFT puts deeper than 40 eV only keep DFT's energies, and are marked so. A level's make-up is Löwdin's, in the free atoms' orbitals. Each spin has levels of its own, which only roughly stand for the ion's multiplets.", "dipole_and_polarisability": "ωB97M-V without its VV10 term, in PySCF, with all electrons in x2c-TZVPPall and diffuse functions. The polarisability is the electronic part alone, from the dipole in small static fields."}, "checks_against_measurements": ["On 1 measured peak cross section of a transition metal's compound, BEB on Hartree–Fock's levels is off by 0.30 Å² (2.0%), but that is too few to judge. BEB on G₀W₀'s levels is off by 9.7%.", "The rates, and the cross sections away from the peak, aren't checked.", "On 23 measured first photoelectron bands of transition metals' compounds (mostly closed shells), G₀W₀ is off by a mean of 0.25 eV (2.6%) and at most 0.7 eV, which passes the limit of 5% that was set beforehand. Their deeper levels aren't checked.", "On 16 measured polarisabilities (of hydrides, halides, three metallocenes and OsO4), ωB97M-V is off by a mean of 0.31 Å³ (3.6%), which passes the limit of 6% that was set beforehand, as do its trends. It had no case like this one, so this counts as unchecked."], "doubts": ["Some of these results are doubtful; see the notes after them."], "vertical_ionisation_energy_eV": {"ωB97M-V": 8.48, "PBE0-D3(BJ)": 8.49, "r²SCAN-D4": 8.47, "B2GP-PLYP-D3(BJ)": 8.52, "CCSD(T)": 8.54}, "Hartree–Fock_orbitals_[binding_eV,kinetic_eV,electrons]": [[8.9, 20.9, 2, "moved to the ionisation energy"], [9.0, 15.8, 2], [9.8, 18.0, 1], [10.3, 17.4, 1], [11.6, 53.2, 2], [12.2, 50.3, 1], [13.7, 64.4, 2], [15.1, 70.7, 2], [18.3, 52.3, 4], [18.5, 50.1, 1], [19.0, 52.6, 1], [22.6, 52.7, 2], [23.0, 27.5, 2], [41.9, 77.8, 2], [57.8, 60.9, 2], [59.3, 59.2, 1], [64.5, 59.8, 3], [86.2, 37.4, 1], [91.3, 37.0, 1], [310.4, 436.2, 2], [562.9, 794.4, 2]], "BEB_cross_section_Å²": {"10 eV": 0.647, "12 eV": 1.98, "15 eV": 4.01, "20 eV": 6.76, "30 eV": 10.3, "50 eV": 12.7, "70 eV": 13.0, "100 eV": 12.4, "200 eV": 9.71, "500 eV": 5.7, "1000 eV": 3.46}, "its_peak": {"eV": 66, "Å²": 13.0}, "BEB_rate_coefficient_for_Maxwellian_electrons_m³_per_s": {"kT = 2 eV": {"value": 9.1e-16, "with_the_methods'_highest_and_lowest_ionisation_energies": [9e-16, 9.2e-16]}, "kT = 3 eV": {"value": 5.6e-15, "with_the_methods'_highest_and_lowest_ionisation_energies": [5.5e-15, 5.6e-15]}, "kT = 5 eV": {"value": 2.8e-14, "with_the_methods'_highest_and_lowest_ionisation_energies": [2.7e-14, 2.8e-14]}, "kT = 10 eV": {"value": 1.1e-13, "with_the_methods'_highest_and_lowest_ionisation_energies": [1.1e-13, 1.1e-13]}}, "on_G₀W₀'s_levels": {"G₀W₀_levels_[binding_eV,kinetic_eV,electrons,make-up]": [[8.6, 24.2, 2, "80% I 5p"], [8.8, 19.1, 2, "90% I 5p"], [9.6, 25.2, 1, "55% I 5p, 23% Ru 5s"], [10.0, 20.6, 1, "81% I 5p"], [10.5, 51.0, 2, "70% Ru 4d, 20% I 5p"], [10.8, 42.9, 1, "41% Ru 4d, 31% I 5p"], [11.7, 60.3, 2, "82% Ru 4d"], [12.6, 69.6, 2, "99% Ru 4d"], [16.4, 54.0, 2, "26% O 2p, 22% C 2p"], [16.6, 53.0, 4, "64% O 2p, 30% C 2p"], [19.6, 67.0, 2, "45% O 2p, 23% C 2s"], [20.0, 11.9, 2, "90% I 5s"], [35.5, 78.9, 2, "57% O 2s"], [53.4, 60.6, 3, "99% Ru 4p", "DFT's"], [56.1, 60.4, 3, "99% Ru 4p", "DFT's"], [77.1, 37.5, 1, "98% Ru 4s", "DFT's"], [79.4, 37.5, 1, "98% Ru 4s", "DFT's"], [283.6, 435.4, 2, "99% C 1s", "DFT's"], [525.9, 793.7, 2, "100% O 1s", "DFT's"]], "BEB_cross_section_Å²": {"10 eV": 0.625, "12 eV": 2.09, "15 eV": 4.38, "20 eV": 7.48, "30 eV": 11.5, "50 eV": 14.2, "70 eV": 14.5, "100 eV": 13.8, "200 eV": 10.8, "500 eV": 6.34, "1000 eV": 3.84}, "its_peak": {"eV": 66, "Å²": 14.5}, "BEB_rate_coefficient_for_Maxwellian_electrons_m³_per_s": {"kT = 2 eV": 9.6e-16, "kT = 3 eV": 6e-15, "kT = 5 eV": 3e-14, "kT = 10 eV": 1.3e-13}, "agreement": "Its first level, at 8.62 eV, is 1% below ωB97M-V's vertical ionisation energy without its spin–orbit shift. Its peak is 12% above that on Hartree–Fock's levels, and its rate at kT = 3 eV is 7% above theirs."}, "in_ωB97M-V": {"dipole_moment_D": 3.6, "mean_polarisability_Å³": 14.1}, "atoms_in_ωB97X-D3(BJ)_Å": "Ru 0.000 0.000 0.000; I 2.409 -0.413 0.885; C -1.801 0.056 -0.655; O -2.871 0.058 -1.043", "notes_on_the_results": {"doubts": ["The methods disagree on the spin of RuI(CO): the doublet is lower in B2GP-PLYP-D3(BJ), by up to 0.02 eV. The relaxed RuI(CO) is taken as the quartet in every method."]}, "run_times": ["ωB97X-D3(BJ) relaxations of a neutral species, with its vibrations, and its single points in four functionals and with spin–orbit coupling, and its ions at that structure, its Hartree–Fock orbitals and its dipole in small fields, in PySCF (4 atoms): 1,315 s on 4 vCPUs (Intel Xeon).", "ωB97X-D3(BJ) single points of a neutral and its cation, with the neutral's Hartree–Fock orbitals and G0W0 levels, in PySCF (4 atoms): 72 s on 4 vCPUs (Intel Xeon)."]}